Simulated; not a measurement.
{"formula": "NaBaFe2F9", "space_group": "P2_1/c", "property": "electronic permittivity and Born charges", "method": {"name": "HSE06 perturbation theory, with the ions held, on the structure from r²SCAN+U (U = 2.5 eV on Fe), in its magnetic order", "program": "dft", "known_error": "In our tests of HSE06 on 15 magnetic insulators, beside four in which it gave no value or didn't finish, the electronic permittivity was typically 6% from the measured one, and no crystal's mean error was much over 10%, except in two compounds of Eu, whose values were 20 and 51% too high."}, "notes": ["The indices and the reflectance, at normal incidence, hold well below the gap and above the vibrations, and the polarisability is by Clausius and Mossotti's relation. A single permittivity is a mean over directions, and the single index and the reflectance follow from the mean electronic permittivity. The principal indices are listed lowest first, and the birefringence is their spread.", "Tensors have x along a and y in the plane of a and b, and a Born tensor is that of the atom at its site's listed position, with a row for each direction of the field. An element's sites are numbered in the structure's order.", "The structure's stability wasn't tested in HSE06.", "The remaining notes are on the crystal's structure and ground state.", "In our tests on five chlorides and bromides, the gap in r²SCAN with a U was up to 1.5 eV too narrow. We have tested no fluoride, whose gap may be several eV too narrow.", "r²SCAN+U can choose the wrong magnetic order, or give one to a crystal that really has none."], "values": {"electronic_permittivity": 2.36, "refractive_index": 1.54, "principal_refractive_indices": [1.528, 1.54, 1.543], "birefringence": 0.015, "reflectance_below_the_gap": 0.045, "electronic_polarisability_Å3_per_formula_unit": 13.0, "electronic_permittivity_tensor": [[2.38, 0, 0.01], [0, 2.37, 0], [0.01, 0, 2.34]], "born_charges_e": [{"site": "Na", "mean": 1.16, "tensor": [[1.15, 0, 0.01], [0.01, 1.16, 0.01], [-0.04, 0.05, 1.17]]}, {"site": "Ba", "mean": 2.68, "tensor": [[2.54, -0.06, -0.01], [-0.04, 2.73, 0.2], [0.08, 0.22, 2.77]]}, {"site": "Fe1", "mean": 3.36, "tensor": [[3.41, -0.09, -0.02], [-0.05, 3.42, -0.1], [0.11, 0.13, 3.26]]}, {"site": "Fe2", "mean": 3.36, "tensor": [[3.53, 0.05, 0.16], [0.07, 3.4, -0.02], [-0.06, 0.15, 3.14]]}, {"site": "F1", "mean": -1.19, "tensor": [[-1.48, 0.24, -0.61], [0.22, -0.82, 0.06], [-0.54, 0.08, -1.27]]}, {"site": "F2", "mean": -1.15, "tensor": [[-1.12, 0.16, -0.39], [0.16, -0.93, -0.01], [-0.36, 0.02, -1.39]]}, {"site": "F3", "mean": -1.17, "tensor": [[-0.95, 0.24, 0.01], [0.22, -1.25, 0.35], [0.04, 0.34, -1.33]]}, {"site": "F4", "mean": -1.17, "tensor": [[-1.09, 0.15, 0.14], [0.19, -1.02, -0.28], [0.15, -0.27, -1.41]]}, {"site": "F5", "mean": -1.16, "tensor": [[-1.37, 0.37, -0.17], [0.38, -1.07, 0.13], [-0.19, 0.15, -1.03]]}, {"site": "F6", "mean": -1.2, "tensor": [[-1.52, 0.16, 0.64], [0.15, -0.87, -0.19], [0.6, -0.21, -1.19]]}, {"site": "F7", "mean": -1.12, "tensor": [[-1.44, 0.14, 0.38], [0.15, -0.97, -0.07], [0.39, -0.09, -0.95]]}, {"site": "F8", "mean": -1.14, "tensor": [[-0.89, 0.06, -0.11], [0.08, -1.63, -0.17], [-0.12, -0.11, -0.92]]}, {"site": "F9", "mean": -1.25, "tensor": [[-0.75, 0.07, -0.04], [0.1, -2.16, 0.39], [-0.06, 0.34, -0.86]]}]}, "structure": {"cell": {"a": 5.458, "b": 17.478, "c": 8.951, "beta": 125.17}, "sites": [["Na", "4e", 0.0302, 0.0383, 0.2946], ["Ba", "4e", 0.1559, 0.7138, 0.9358], ["Fe", "4e", 0.3132, 0.1236, 0.0915], ["Fe", "4e", 0.49, 0.5811, 0.7329], ["F", "4e", 0.0867, 0.5764, 0.4984], ["F", "4e", 0.1123, 0.0825, 0.5525], ["F", "4e", 0.1147, 0.208, 0.9322], ["F", "4e", 0.2859, 0.1644, 0.2783], ["F", "4e", 0.2988, 0.6652, 0.2988], ["F", "4e", 0.3249, 0.0683, 0.9042], ["F", "4e", 0.3118, 0.5792, 0.8609], ["F", "4e", 0.4915, 0.1889, 0.7805], ["F", "4e", 0.4979, 0.0314, 0.2414]], "relaxed_in": "r²SCAN+U (U = 2.5 eV on Fe)", "starting_structure": "a measured one from the Crystallography Open Database"}, "ground_state": {"method": "r²SCAN+U", "program": "dft", "energy_above_hull_meV_per_atom": 0, "magnetic_order": "antiferromagnetic"}, "run_times": {"this_property": ["HSE06 single point (52 atoms, 6 k-points, spin-polarised): 2.2 min on 16 vCPUs (Intel Xeon).", "HSE06 DFPT permittivity and Born charges with their ground state (52 atoms, 6 k-points, further k-points of its own for the field's response, spin-polarised): 13 min on 32 vCPUs (AMD EPYC).", "Together these used 7.5 vCPU-hours."]}}